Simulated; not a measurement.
{"material": "amorphous C₈₇Si₁₃ at 2.571 g/cm³", "family": "covalent amorphous films", "design": {"base": "C", "second": "Si", "second_percent": 13, "third": null, "third_percent": 0, "fourth": null, "fourth_percent": 0, "packing": 83}, "nominal_atomic_percent": {"C": 87.0, "Si": 13.0}, "method": "Learned potentials (NEPs) cooled 6 melts of about 100 atoms (starting temperature 4400 to 5300 K) at 47 to 660 K/ps, at the design's density. Of several coolings of each, the amorphous one of lowest energy was annealed by the learned potential PET-MAD. The amorphous ones were 3 from NEP89. r²SCAN+rVV10 then relaxed each glass's atoms at 0 K. Springs hindered gas molecules from forming while it was hot, and where there is Si they also hinder any O from bonding to C or H. The density is an input. So fast a quench leaves far more dangling bonds than a real film has, and the composition may really crystallise or unmix. VASP then calculated the cells in r²SCAN+rVV10 at one k-point, without spin. A cell counts as relaxed if no force is over 0.15 eV/Å. A learned potential proposes how the ions follow a strain or a field, and directions in which it slides are pinned. That can leave one cell's modulus a fifth too high. The moduli are Voigt's averages, an upper bound. Neighbours are counted within 0.4 Å of the sum of their covalent radii but not across four-membered rings, and their means are over the atoms other than hydrogen. The mean bond length averages each kind of bond's median, and leaves out bonds to hydrogen. The formation energy is from the elements' crystals and molecules, whose runs had their own cutoff and k-meshes, with no correction. The electrons' responses are plain r²SCAN's. The spectrum is of independent electrons on a finer mesh, with the empty bands raised by HSE06's shift. The index is at 633 nm, from ε∞ in a finite field, with that spectrum's dispersion. A defect's absorption can pull a cell's index below √ε∞.", "check_against_measurements": {"summary": "Against measurements on deposited films, at their measured densities, this method's mean error, and its root-mean-square error in a change, were: Young's modulus 15% high and 31% (9 cases, and 4 with no value); index 31% high and 76% (10 cases, and 7 with no value); dielectric constant κ 4% low and 23% (13 cases, and 1 with no value). Over amorphous materials of all sorts, they were 1% high and 2% for 50 bond lengths, and 1% high and 13% for 53 coordination numbers. The index did no better than predicting no change. No formation energy or thermal conductivity was compared.", "properties": {"Young's modulus": {"bar": "missed, with an error in a change of 31%, against a bar of 22% and 143% for predicting no change", "least_change_taken_as_resolved": "37%"}, "dielectric constant κ": {"bar": "missed, with an error in a change of 23%, against a bar of 15% and 40% for predicting no change", "least_change_taken_as_resolved": "27%"}, "mean bond length": {"bar": "missed, with an error in a change of 2.7% among films, against a bar of 2% and 22% for predicting no change", "least_change_taken_as_resolved": "4%"}, "mean coordination number": {"bar": "missed, with an error in a change of 13% (15% among films), against a bar of 10% and 69% for predicting no change", "least_change_taken_as_resolved": "17%"}}, "failed": {"refractive index": "an error in a change of 76%, against a bar of 3.5% and 18% for predicting no change"}}, "density_g_per_cm3": {"mean": 2.571, "standard_error": 0.0, "cells": 3}, "youngs_modulus_gpa": {"mean": 325.212, "standard_error": 19.62, "cells": 3}, "mean_coordination": {"mean": 3.433, "standard_error": 0.052, "cells": 3}, "mean_bond_length_angstrom": {"mean": 1.601, "standard_error": 0.009, "cells": 3}, "formation_energy_ev_per_atom": {"mean": 0.549, "standard_error": 0.015, "cells": 3}, "pressure_gpa": {"mean": 0.905, "standard_error": 2.59, "cells": 3}, "reuss_lower_bound_on_youngs_modulus_gpa": 270.027, "neighbours": {"C": {"C": {"number": 2.835, "median_distance_angstrom": 1.466}, "Si": {"number": 0.506, "median_distance_angstrom": 1.904}}, "Si": {"C": {"number": 3.385, "median_distance_angstrom": 1.904}, "Si": {"number": 0.667, "median_distance_angstrom": 2.374}}}, "notes_on_the_results": {"remarks": ["3 of the 6 melts ended with crystallites or stacked layers, and are left out.", "Cell 2 gave no response to a field. Its gap in r²SCAN is under 0.25 eV, which is too narrow for a finite field.", "Cell 3 gave no response to a field. Its gap in r²SCAN is under 0.25 eV, which is too narrow for a finite field.", "HSE06's highest filled and lowest empty levels at Γ, which may be a defect's, lie 1.08, 0.57, 0.39 eV apart in the cells. It puts the six levels on each side of the gap 0.52 eV further apart, on average, than r²SCAN does."]}, "run_times": ["melt and quenches on learned NEPs in LAMMPS, and an anneal on PET-MAD-S 1.6, 6 runs (100 atoms): 4,693 to 4,909 s each on 4 vCPUs (AMD EPYC).", "r²SCAN+rVV10 relaxation in VASP, 3 runs (100 atoms): 198 to 1,213 s each on 16 vCPUs (AMD EPYC, Intel Xeon).", "r²SCAN response to a field in VASP (100 atoms): 564 s on 16 vCPUs (Intel Xeon).", "r²SCAN+rVV10 force constants in VASP (100 atoms): 483 s on 16 vCPUs (AMD EPYC).", "r²SCAN+rVV10 elastic constants in VASP, 3 runs (100 atoms): 387 to 770 s each on 16 vCPUs (AMD EPYC, Intel Xeon).", "HSE06 levels in VASP, 3 runs (100 atoms): 45 to 96 s each on 16 vCPUs (AMD EPYC, Intel Xeon).", "r²SCAN optical spectrum in VASP, 3 runs (100 atoms): 141 to 243 s each on 16 vCPUs (AMD EPYC, Intel Xeon).", "r²SCAN response to a field in VASP, with no result, 2 runs: 29 to 45 s each on 16 vCPUs (AMD EPYC, Intel Xeon)."]}